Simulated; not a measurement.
{"formula": "CdBeSe2", "space_group": "Pmc2_1", "property": "effective masses", "method": {"name": "r²SCAN without spin–orbit coupling or phonons, as the bare bands' conductivity masses, averaged over each edge's carriers at 300 K", "program": "The DFT code and BoltzTraP2 26.3.1", "known_error": "In our tests against HSE06 with spin–orbit coupling, r²SCAN's mean masses were 8% off for the electrons of 12 semiconductors and 13% off for the holes of nine, which were mostly too light."}, "notes": ["A carrier's mass is the harmonic mean over directions.", "The distance to the next band is the least at one k-point, among the states within 0.1 eV of the edge.", "The remaining notes are on the crystal's structure and ground state.", "The gap in r²SCAN is typically 20 to 30% too narrow, by our tests."], "structure": {"cell": {"a": 3.898, "b": 7.02, "c": 6.548}, "sites": [["Cd", "2a", 0, 0.1741, 0], ["Be", "2b", 0.5, 0.3448, 0.4937], ["Se", "2a", 0, 0.1921, 0.4025], ["Se", "2b", 0.5, 0.3738, 0.8363]], "relaxed_in": "r²SCAN", "starting_structure": "a calculated one from the Alexandria database"}, "values": {"electron_mass_mₑ": 0.19, "electron_masses_by_direction_mₑ": {"along c": 0.17, "along b": 0.19, "along a": 0.2}, "electron_density_of_states_mass_mₑ": 0.18, "effective_density_of_conduction_states_at_300_K_per_cm3": 1.9e+18, "conduction_bottom_at": "Γ", "distance_to_the_next_conduction_band_eV": 0.65, "hole_mass_mₑ": 0.58, "hole_masses_by_direction_mₑ": {"along a": 0.24, "along b": 1.9, "along c": 2.0}, "hole_density_of_states_mass_mₑ": 0.92, "effective_density_of_valence_states_at_300_K_per_cm3": 2.2e+19, "valence_top_at": "Γ", "distance_to_the_next_valence_band_eV": 0.28}, "ground_state": {"method": "r²SCAN", "program": "dft", "energy_above_hull_meV_per_atom": 53, "magnetic_order": "none"}, "run_times": {"this_property": ["r²SCAN single point with band energies, 3 runs (8 atoms, 54 k-points): from 18 s (bands at 63 k-points) to 23 s (bands at 97 k-points) on 4 vCPUs (AMD EPYC), summing to 62 s.", "r²SCAN single point with band energies, 3 runs (8 atoms, 54 k-points): from 12 s (bands at 169 k-points) to 14 s (bands at 320 k-points) on 16 vCPUs (AMD EPYC), summing to 38 s.", "BoltzTraP2, band interpolation and Boltzmann transport (8 atoms, 5 bands, 422 irreducible k-points): 16 s on 4 vCPUs (Intel Xeon).", "Together these used 15 vCPU-minutes."]}}